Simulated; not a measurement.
{"film": "amorphous In–Zn oxide (In:Zn = 5:1)", "defect": "one added H", "method": "Plane-wave PAW DFT in VASP 6.6.1, with the potentials In_d, Ga_d_GW, Zn, O and H, at 450 eV, in a periodic amorphous cell of about 72 metal atoms, made self-consistent at the one k-point (¼, ¼, ¼). Each run begins with a rough one in PBEsol, which in a charged cell gives a BRMIX warning, as it starts from neutral atoms. Every run is a single point at a structure that r²SCAN relaxed in our DFT code, in a cell that a learned potential had quenched. A defect's structure is a minimum from a search about one site. It needn't be the lowest there, nor its charge the stable one. The cell has one defect for about 100 O, and a uniform background cancels any charge. Its O are matched to the perfect film's by the least movement, which also names any vacant site, and a distance from the defect is from the nearest of that site and its H. r²SCAN and LAK are meta-GGAs, and HSE06 is a screened hybrid. A quadrupole coupling, as NMR sees it, is C_Q = eQV_zz/h, where V_zz is the largest principal value in size of the electric field gradient at the nucleus, with the atoms at rest and no spin. η is that tensor's asymmetry, from 0 to 1, and near 1 the sign of C_Q means little. Q is 2.85783 for ²H, −25.58 for ¹⁷O, 772 for ¹¹⁵In, 107 for ⁷¹Ga and 122 for ⁶⁷Zn, in mb (Pyykkö, Mol. Phys. 116, 1328, 2018), the last good to 8%. The cores are frozen, so their polarisation is left out. The atoms described are any H, any hydroxyl's O, the nearest metal to any H on metal and, where electrons are trapped, the nearby metal or pair of metals whose spheres gain most s electrons in r²SCAN. Beside an H, those must also match the metals that hold the electrons in our DFT code. If that leaves no O or no metal, the most changed one is added, which is that within 4 Å whose 1s level the defect moves most, up or down. In, Ga and Zn count as bonded to O within 2.65, 2.35 and 2.5 Å, and to H within 2.45, 2.2 and 2.25, and H to O within 1.3.", "film's_making": "The film is modelled by 7 cubic, periodic and stoichiometric cells of 174 atoms, with no surface and no hydrogen of their own. A learned potential cooled each from a melt, at 30 K/ps from 1,900 to 700 K, at no pressure. Most compositions were cooled more slowly, but those like this one then tend to crystallise. 1 more of this film's cells was dropped for beginning to crystallise. r²SCAN relaxed the cells to zero pressure, though a cube keeps a shear stress of about 1 GPa, and aged them: it put a vacancy (neutral, and +2) or a proton at each O, or a hydride beside each metal atom, relaxed, undid that and relaxed again, and kept any form that was over 0.04 eV lower with no O–O or metal–metal bond. A wider search can still find lower ones. A sputtered or ALD film isn't made so, and its structure may differ.", "known_errors": "Against PySCF's r²SCAN with all electrons in 11 small molecules, the gradients at In, Ga and Zn were on average 10 to 12% too small with the usual potentials, and 2 to 4% with semicore ones, which free the next s and p shells. With either they were about 4% too small at O, and 3% too large at H. In four cells of amorphous InGaZnO₄, semicore potentials raised In's by 10%, Ga's by 9% and Zn's by 4%. No value here is corrected for that. In five defects' cells with the usual potentials, a cutoff of 600 eV or four k-points moved an element's in r²SCAN by under 1% on average. No larger cell was tried, and no second code has repeated a film.", "lab_check": "Against seven measured couplings of Zn, Ga and O in crystalline oxides and hydroxides, r²SCAN's median miss was 20%, which misses our bar of 15%, LAK's 20% and HSE06's 18%. r²SCAN's were 20 to 26% too small at three Ga, 43% at the one Zn, and up to 17% too large at three O. With semicore potentials, which we tried afterwards, its median miss was 18%. We found none at In or H, or in a film.", "series": "Quadrupole couplings: added H atoms in amorphous In–Zn oxide (In:Zn = 5:1)", "cell": {"name": "cell 7, site 167", "atoms_with_no_defect": "In60 Zn12 O102", "side_Å": 13.26, "film's_density_g/cm³": 6.63}, "charge": "−1", "hydrogen_is": "a hydroxyl", "atoms_within_4_Å_of_the_defect_or_described_below,_by_their_numbers_in_this_cell,_xyz_in_Å": "H 174: 0.00 0.00 0.00; O 107: -0.05 -0.11 1.00; O 132: -0.03 0.20 -1.55; Zn 67: -1.62 1.21 -1.09; Zn 61: 0.68 -1.68 1.81; In 58: 0.52 -1.79 -1.93; In 26: -1.97 0.03 1.83; O 147: -2.95 0.24 -0.03; O 105: 1.87 2.11 0.93; In 43: 2.99 0.46 0.24; In 3: 0.09 3.08 -0.28; O 167: 2.56 -1.58 1.19; O 168: -1.36 -2.67 -1.33; O 82: 2.86 -0.17 -1.69; O 149: -2.14 -2.31 1.31; O 112: -1.12 1.74 2.78; Zn 70: -2.97 -1.83 -0.41; In 41: 1.52 0.97 -3.03; In 36: 1.02 1.82 2.93; O 74: 1.57 -0.16 3.34; O 156: 1.23 2.89 -2.14; O 81: 0.69 -3.68 1.37", "about_this_form": ["In r²SCAN this form's highest filled level lies over the conduction edge or within 0.3 eV of it, so in a larger cell the band may take its electrons.", "Its H is bonded as at charge +1, and metals nearby trap the two further electrons. Except in Ga-rich films with no In, such forms nearly always lie over their site's form at +1 in HSE06, even with the Fermi level at the conduction edge.", "The film doesn't go back once this defect is undone, so its changes include a lasting rearrangement."], "nuclei": [{"nucleus": "²H of atom 174", "is": "a hydroxyl's H", "neighbours_(and_how_many_O_each_metal_has)": "nearest O at 1.005 and 1.56 Å; its O has Zn at 1.91 Å (5 O), In at 2.10 Å (5 O)", "C_Q_MHz": {"r²SCAN": 0.175, "LAK": 0.171, "HSE06": 0.174}, "η": {"r²SCAN": 0.12, "LAK": 0.12, "HSE06": 0.12}}, {"nucleus": "¹⁷O of atom 107", "is": "a hydroxyl's O", "neighbours_(and_how_many_O_each_metal_has)": "Zn at 1.91 Å (5 O), In at 2.10 Å (5 O); H at 1.005 Å", "from_the_defect_Å": 1.0, "in_the_perfect_film": "Zn at 2.00 Å (4 O), Zn at 2.07 Å (5 O), In at 2.14 Å (4 O), In at 2.50 Å (5 O)", "moved_from_there_Å": 1.21, "in_the_perfect_film_in_r²SCAN": {"C_Q_MHz": 2.65, "η": 0.54}, "C_Q_MHz": {"r²SCAN": -4.76, "LAK": -4.96, "HSE06": -4.83}, "η": {"r²SCAN": 0.89, "LAK": 0.77, "HSE06": 0.91}}, {"nucleus": "¹¹⁵In of atom 3", "is": "a metal with a share of the trapped electrons", "neighbours": "O at 2.13, 2.19 and 2.36 Å; nearest metal Zn at 2.66 Å", "from_the_defect_Å": 3.1, "in_the_perfect_film": "O at 2.07, 2.09, 2.11, 2.22 and 2.33 Å; nearest metal Zn at 3.00 Å", "moved_from_there_Å": 0.26, "s_electrons_gained_in_r²SCAN": 0.24, "in_the_perfect_film_in_r²SCAN": {"C_Q_MHz": 163, "η": 0.36}, "C_Q_MHz": {"r²SCAN": -353, "LAK": -364, "HSE06": -379}, "η": {"r²SCAN": 0.77, "LAK": 0.74, "HSE06": 0.73}}], "other_atoms_within_4_Å": {"columns": "the atom (and its neighbours), its distance from the defect in Å, C_Q in MHz in the perfect film in r²SCAN, the same here in r²SCAN, LAK and HSE06, and η here in r²SCAN", "rows": ["O 132 (In2Zn) 1.56 5.46 3.50 3.16 3.74 0.98", "Zn 67 (3 O, was 4 O) 2.30 24.8 23.5 23.1 22.7 0.15", "Zn 61 (5 O) 2.56 24.5 24.6 25.1 24.9 0.11", "In 58 (5 O, was 4 O) 2.68 -243 351 347 368 0.69", "In 26 (5 O) 2.69 -271 266 262 278 0.58", "O 147 (In2Zn2) 2.96 4.34 -1.45 -1.24 -1.69 0.82", "O 105 (In4) 2.97 -1.99 2.45 2.31 2.64 0.94", "In 43 (5 O) 3.03 194 310 307 326 0.65", "O 167 (In3Zn) 3.23 -2.16 1.93 1.86 2.08 0.77", "O 168 (In3Zn) 3.28 -1.62 1.27 -1.12 1.36 0.94", "O 82 (In3) 3.33 3.31 3.56 3.33 3.75 0.65", "O 149 (In3Zn, was In2Zn2) 3.41 1.07 3.54 3.30 3.77 0.43", "O 112 (In3) 3.46 5.81 5.53 5.13 5.89 0.28", "Zn 70 (4 O) 3.51 28.6 -22.9 -23.3 -23.9 0.55", "In 41 (6 O, was 5 O) 3.52 -135 -223 -222 -237 0.60", "In 36 (5 O) 3.60 182 147 146 153 0.30", "O 74 (In3Zn, was In3) 3.69 5.26 4.20 3.95 4.40 0.34", "O 156 (In2Zn) 3.80 4.56 3.32 3.11 3.44 0.56", "O 81 (In3Zn) 3.98 3.67 2.03 1.82 2.25 0.80"]}, "run_times": ["r²SCAN ground state, with core levels and field gradients, in VASP, 2 runs (174 to 175 atoms): 414 to 468 s each on 16 vCPUs (Intel Xeon).", "LAK ground state, with core levels and field gradients, in VASP (175 atoms): 1,019 s on 16 vCPUs (AMD EPYC).", "HSE06 ground state, with core levels and field gradients, in VASP (175 atoms): 2,301 s on 16 vCPUs (Intel Xeon)."]}